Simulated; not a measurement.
{"series": "Ions by the loss of I from MO2I2, in the gas", "what_changes": "the central atom, M", "about": "These values are gathered from the members' own records, and the series may have further members that aren't given here. A pair of members is compared in the methods that have both. The methods disagree on it if two put it in opposite orders, each by more than any stated margin, and it's otherwise too close to tell if one is within that margin. Signs are counted likewise. A percentage is null where the mean size is within the margin. Agreement between methods doesn't show that they're right.", "quantities": [{"quantity": "the threshold at 0 K of dissociative attachment, with the electron on what is lost, in eV", "methods_and_checks": ["A threshold is the least energy that an electron has to bring for the parts at rest, with no barrier or resonance calculated, and a negative one means that the step gives out energy. Single points in PySCF, in a triple-zeta basis with diffuse functions (quadruple zeta for CCSD(T)), on ωB97X-D3(BJ) structures, with a shared spin–orbit shift and, unless the value is vertical, zero-point energy. A member may never have been made. Each ion has the lowest form that any start reached. Other isomers weren't searched for, and may lie lower. Thresholds of attachment aren't checked against measurements."], "members": [{"member": "e⁻ + CrO2I2 → CrO2I + I⁻", "note": "ωB97M-V is 0.79 eV from CCSD(T) for this value, so the main value is unsure. CCSD(T) is unsure, since its triples move it by 1.09 eV for this value. Its own record has more doubts.", "ωB97M-V": -1.45, "PBE0-D3(BJ)": -1.17, "r²SCAN-D4": -0.8, "B2GP-PLYP-D3(BJ)": 2.45, "CCSD(T)": -0.66}, {"member": "e⁻ + MoO2I2 → MoO2I + I⁻", "ωB97M-V": -0.27, "PBE0-D3(BJ)": -0.04, "r²SCAN-D4": 0.03, "B2GP-PLYP-D3(BJ)": 0.29, "CCSD(T)": -0.07}, {"member": "e⁻ + WO2I2 → WO2I + I⁻", "ωB97M-V": 0.13, "PBE0-D3(BJ)": 0.32, "r²SCAN-D4": 0.33, "B2GP-PLYP-D3(BJ)": 0.61, "CCSD(T)": 0.25}, {"member": "e⁻ + RuO2I2 → RuO2I + I⁻", "ωB97M-V": -1.51, "PBE0-D3(BJ)": -1.34, "r²SCAN-D4": -1.3, "B2GP-PLYP-D3(BJ)": -1.03, "CCSD(T)": -1.37}, {"member": "e⁻ + IrO2I2 → IrO2I + I⁻", "note": "In the reference determinant of B2GP-PLYP-D3(BJ), IrO2I2 is a mixture of spins (⟨S²⟩ is 1.01, against 0.75 for a pure doublet), which makes B2GP-PLYP-D3(BJ) less sure.", "ωB97M-V": -2.51, "PBE0-D3(BJ)": -2.23, "r²SCAN-D4": -2.14, "B2GP-PLYP-D3(BJ)": -2.63, "CCSD(T)": -2.61}], "agreement": {"margin": 0.05, "all methods": {"on_each_member's_sign": {"agree": 3, "disagree": 2}, "on_each_pair's_order": {"agree": 8, "disagree": 2}}, "PBE0-D3(BJ) against ωB97M-V": {"on_each_member's_sign": {"agree": 4, "disagree": 0, "too_close_to_tell": 1}, "on_each_pair's_order": {"agree": 10, "disagree": 0}, "mean_difference": 0.23, "mean_absolute_difference_as_percent_of_the_mean_size": 19.6, "mean_absolute_difference_in_changes_between_members_as_percent_of_their_mean_size": 4.8}, "r²SCAN-D4 against ωB97M-V": {"on_each_member's_sign": {"agree": 4, "disagree": 0, "too_close_to_tell": 1}, "on_each_pair's_order": {"agree": 10, "disagree": 0}, "mean_difference": 0.346, "mean_absolute_difference_as_percent_of_the_mean_size": 29.5, "mean_absolute_difference_in_changes_between_members_as_percent_of_their_mean_size": 16.3}, "B2GP-PLYP-D3(BJ) against ωB97M-V": {"on_each_member's_sign": {"agree": 3, "disagree": 2}, "on_each_pair's_order": {"agree": 8, "disagree": 2}, "mean_difference": 1.06, "mean_absolute_difference_as_percent_of_the_mean_size": 94.4, "mean_absolute_difference_in_changes_between_members_as_percent_of_their_mean_size": 124.5}, "CCSD(T) against ωB97M-V": {"on_each_member's_sign": {"agree": 5, "disagree": 0}, "on_each_pair's_order": {"agree": 10, "disagree": 0}, "mean_difference": 0.23, "mean_absolute_difference_as_percent_of_the_mean_size": 23.0, "mean_absolute_difference_in_changes_between_members_as_percent_of_their_mean_size": 28.5}}}, {"quantity": "the threshold at 0 K of dissociative ionisation, in eV", "methods_and_checks": ["A threshold is the least energy that an electron has to bring for the parts at rest, with no barrier or resonance calculated, and a negative one means that the step gives out energy. Single points in PySCF, in a triple-zeta basis with diffuse functions (quadruple zeta for CCSD(T)), on ωB97X-D3(BJ) structures, with a shared spin–orbit shift and, unless the value is vertical, zero-point energy. A member may never have been made. Each ion has the lowest form that any start reached. Other isomers weren't searched for, and may lie lower. The check that follows covers only the members that are marked as within it. On 16 measured thresholds of dissociative ionisation (of halomethanes, three hydrides and three carbonyls), ωB97M-V is off by a mean of 0.25 eV (2.1%), which passes the limit of 3% that was set beforehand, as do its trends."], "members": [{"member": "e⁻ + CrO2I2 → CrO2I⁺ + I + 2 e⁻", "note": "The methods disagree on the spin of CrO2I⁺: the triplet is lower in B2GP-PLYP-D3(BJ), by up to 0.04 eV. The relaxed CrO2I⁺ is taken as the singlet in every method. ωB97M-V is 0.84 eV from CCSD(T) for this value, so the main value is unsure. Its own record has more doubts.", "ωB97M-V": 11.35, "PBE0-D3(BJ)": 11.69, "r²SCAN-D4": 11.81, "B2GP-PLYP-D3(BJ)": 12.99, "CCSD(T)": 12.19}, {"member": "e⁻ + MoO2I2 → MoO2I⁺ + I + 2 e⁻", "ωB97M-V": 11.78, "PBE0-D3(BJ)": 11.9, "r²SCAN-D4": 11.89, "B2GP-PLYP-D3(BJ)": 11.86, "CCSD(T)": 11.78}, {"member": "e⁻ + WO2I2 → WO2I⁺ + I + 2 e⁻", "ωB97M-V": 12.29, "PBE0-D3(BJ)": 12.36, "r²SCAN-D4": 12.36, "B2GP-PLYP-D3(BJ)": 12.36, "CCSD(T)": 12.21}, {"member": "e⁻ + RuO2I2 → RuO2I⁺ + I + 2 e⁻", "note": "The spin–orbit shift, which is only rough for a transition metal's ions, is 0.34 eV for this value. The singlet of RuO2I⁺ lies too close to its triplet to be sure of its spin.", "ωB97M-V": 11.25, "PBE0-D3(BJ)": 11.34, "r²SCAN-D4": 11.26, "B2GP-PLYP-D3(BJ)": 11.61, "CCSD(T)": 11.3}, {"member": "e⁻ + IrO2I2 → IrO2I⁺ + I + 2 e⁻", "note": "In the reference determinant of B2GP-PLYP-D3(BJ), IrO2I2 is a mixture of spins (⟨S²⟩ is 1.01, against 0.75 for a pure doublet), which makes B2GP-PLYP-D3(BJ) less sure.", "ωB97M-V": 10.21, "PBE0-D3(BJ)": 10.37, "r²SCAN-D4": 10.28, "B2GP-PLYP-D3(BJ)": 9.82, "CCSD(T)": 9.97}], "agreement": {"margin": 0.05, "all methods": {"on_each_member's_sign": {"agree": 5, "disagree": 0}, "on_each_pair's_order": {"agree": 8, "disagree": 2}}, "PBE0-D3(BJ) against ωB97M-V": {"on_each_member's_sign": {"agree": 5, "disagree": 0}, "on_each_pair's_order": {"agree": 10, "disagree": 0}, "mean_difference": 0.156, "mean_absolute_difference_as_percent_of_the_mean_size": 1.4, "mean_absolute_difference_in_changes_between_members_as_percent_of_their_mean_size": 13.0}, "r²SCAN-D4 against ωB97M-V": {"on_each_member's_sign": {"agree": 5, "disagree": 0}, "on_each_pair's_order": {"agree": 10, "disagree": 0}, "mean_difference": 0.144, "mean_absolute_difference_as_percent_of_the_mean_size": 1.3, "mean_absolute_difference_in_changes_between_members_as_percent_of_their_mean_size": 20.0}, "B2GP-PLYP-D3(BJ) against ωB97M-V": {"on_each_member's_sign": {"agree": 5, "disagree": 0}, "on_each_pair's_order": {"agree": 8, "disagree": 2}, "mean_difference": 0.352, "mean_absolute_difference_as_percent_of_the_mean_size": 4.5, "mean_absolute_difference_in_changes_between_members_as_percent_of_their_mean_size": 92.8}, "CCSD(T) against ωB97M-V": {"on_each_member's_sign": {"agree": 5, "disagree": 0}, "on_each_pair's_order": {"agree": 8, "disagree": 1, "too_close_to_tell": 1}, "mean_difference": 0.114, "mean_absolute_difference_as_percent_of_the_mean_size": 2.1, "mean_absolute_difference_in_changes_between_members_as_percent_of_their_mean_size": 48.8}}}, {"quantity": "the threshold at 0 K of dissociative attachment, with the electron on what remains, in eV", "methods_and_checks": ["A threshold is the least energy that an electron has to bring for the parts at rest, with no barrier or resonance calculated, and a negative one means that the step gives out energy. Single points in PySCF, in a triple-zeta basis with diffuse functions (quadruple zeta for CCSD(T)), on ωB97X-D3(BJ) structures, with a shared spin–orbit shift and, unless the value is vertical, zero-point energy. A member may never have been made. Each ion has the lowest form that any start reached. Other isomers weren't searched for, and may lie lower. Thresholds of attachment aren't checked against measurements."], "members": [{"member": "e⁻ + CrO2I2 → CrO2I⁻ + I", "note": "ωB97M-V is 1.00 eV from CCSD(T) for this value, so the main value is unsure. CCSD(T) is unsure, since its triples move it by 1.41 eV for this value. Its own record has more doubts.", "ωB97M-V": -2.34, "PBE0-D3(BJ)": -1.86, "r²SCAN-D4": -1.05, "B2GP-PLYP-D3(BJ)": 0.25, "CCSD(T)": -1.34}, {"member": "e⁻ + MoO2I2 → MoO2I⁻ + I", "note": "ωB97M-V is 0.42 eV from CCSD(T) for this value, so the main value is unsure.", "ωB97M-V": -0.15, "PBE0-D3(BJ)": 0.25, "r²SCAN-D4": 0.51, "B2GP-PLYP-D3(BJ)": 0.75, "CCSD(T)": 0.27}, {"member": "e⁻ + WO2I2 → WO2I⁻ + I", "note": "The spin–orbit shift, which is only rough for a transition metal's ions, is 0.31 eV for this value. In ωB97M-V, WO2I⁻ is a mixture of spins (⟨S²⟩ is 0.21, against 0.00 for a pure singlet), and no energy is corrected for that.", "ωB97M-V": 0.4, "PBE0-D3(BJ)": 0.81, "r²SCAN-D4": 0.9, "B2GP-PLYP-D3(BJ)": 1.12, "CCSD(T)": 0.57}, {"member": "e⁻ + RuO2I2 → RuO2I⁻ + I", "note": "ωB97M-V is 0.36 eV from CCSD(T) for this value, so the main value is unsure.", "ωB97M-V": -2.2, "PBE0-D3(BJ)": -1.71, "r²SCAN-D4": -1.37, "B2GP-PLYP-D3(BJ)": -1.3, "CCSD(T)": -1.83}, {"member": "e⁻ + IrO2I2 → IrO2I⁻ + I", "note": "In the reference determinant of B2GP-PLYP-D3(BJ), IrO2I2 is a mixture of spins (⟨S²⟩ is 1.01, against 0.75 for a pure doublet), which makes B2GP-PLYP-D3(BJ) less sure.", "ωB97M-V": -2.28, "PBE0-D3(BJ)": -1.85, "r²SCAN-D4": -1.61, "B2GP-PLYP-D3(BJ)": -2.0, "CCSD(T)": -2.09}], "agreement": {"margin": 0.05, "all methods": {"on_each_member's_sign": {"agree": 3, "disagree": 2}, "on_each_pair's_order": {"agree": 8, "disagree": 2}}, "PBE0-D3(BJ) against ωB97M-V": {"on_each_member's_sign": {"agree": 4, "disagree": 1}, "on_each_pair's_order": {"agree": 9, "disagree": 0, "too_close_to_tell": 1}, "mean_difference": 0.442, "mean_absolute_difference_as_percent_of_the_mean_size": 30.0, "mean_absolute_difference_in_changes_between_members_as_percent_of_their_mean_size": 3.3}, "r²SCAN-D4 against ωB97M-V": {"on_each_member's_sign": {"agree": 4, "disagree": 1}, "on_each_pair's_order": {"agree": 8, "disagree": 2}, "mean_difference": 0.79, "mean_absolute_difference_as_percent_of_the_mean_size": 53.6, "mean_absolute_difference_in_changes_between_members_as_percent_of_their_mean_size": 23.0}, "B2GP-PLYP-D3(BJ) against ωB97M-V": {"on_each_member's_sign": {"agree": 3, "disagree": 2}, "on_each_pair's_order": {"agree": 8, "disagree": 2}, "mean_difference": 1.08, "mean_absolute_difference_as_percent_of_the_mean_size": 73.1, "mean_absolute_difference_in_changes_between_members_as_percent_of_their_mean_size": 63.1}, "CCSD(T) against ωB97M-V": {"on_each_member's_sign": {"agree": 4, "disagree": 1}, "on_each_pair's_order": {"agree": 8, "disagree": 2}, "mean_difference": 0.43, "mean_absolute_difference_as_percent_of_the_mean_size": 29.2, "mean_absolute_difference_in_changes_between_members_as_percent_of_their_mean_size": 24.8}}}]}